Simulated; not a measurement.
{"formula": "Ru2TiGe", "space_group": "Fm-3m", "property": "effective masses", "method": {"name": "HSE06 with spin–orbit coupling for the holes and without phonons, as the bare bands' conductivity masses, averaged over each edge's carriers at 300 K", "program": "dft"}, "notes": ["The remaining notes are on the crystal's structure and ground state.", "In an intermetallic compound, boride, carbide or silicide of a transition metal, the gap in r²SCAN can be too wide as well as too narrow."], "caution": "Some of these results are doubtful; see the notes after them.", "structure": {"cell": {"a": 6.039}, "sites": [["Ru", "8c", 0.25, 0.25, 0.25], ["Ti", "4a", 0, 0, 0], ["Ge", "4b", 0.5, 0.5, 0.5]], "relaxed_in": "r²SCAN", "starting_structure": "a calculated one from the Materials Cloud three-dimensional crystals database, as copied in the data set Massive Atomic Diversity"}, "values": {"electron_mass_mₑ": 0.53, "electron_density_of_states_mass_mₑ": 1.0, "effective_density_of_conduction_states_at_300_K_per_cm3": 2.7e+19, "hole_mass_mₑ": 0.23, "hole_density_of_states_mass_mₑ": 0.4, "effective_density_of_valence_states_at_300_K_per_cm3": 6.4e+18}, "ground_state": {"method": "r²SCAN", "program": "dft", "energy_above_hull_meV_per_atom": 0, "magnetic_order": "none"}, "notes_on_the_results": {"notes": ["Electrons at 300 K, from the DFT code's levels in HSE06, without spin–orbit coupling, which in r²SCAN hardly moves the levels near the edge. The sums are on a k-mesh of 23,328 points, which is filled where there are carriers. HSE06's levels were found at 16 distinct points, and give a gap of 0.69 eV. The electrons lie in three valleys at X.", "Over all their valleys, the conductivity mass is 0.53 mₑ in all directions. The density-of-states mass is 1.05 mₑ, and so the complexity factor is 2.8, which is that mass over the conductivity mass's harmonic mean in all three directions, both unrounded, to the power 3/2. Among the calculated states within 0.1 eV of the edge, the next band lies at least 0.08 eV higher at the same wavevector.", "Holes at 300 K, from the DFT code's levels in HSE06, with spin–orbit coupling. The sums are on a k-mesh of 131,072 points, which is filled where there are carriers. HSE06's levels were found at 10 distinct points, and give a gap of 0.69 eV. The holes lie in one valley at Γ.", "Over all their valleys, the conductivity mass is 0.23 mₑ in all directions. The density-of-states mass is 0.40 mₑ, and so the complexity factor is 2.3, which is that mass over the conductivity mass's harmonic mean in all three directions, both unrounded, to the power 3/2. Somewhere among the calculated states within 0.1 eV of the edge, the band meets the next.", "The sums are corrected by the error that their k-mesh leaves in r²SCAN, which changes the mean mass by 4%."], "on_the_method": {"known_error": "We have no test on so narrow a gap, and in our tests on 15 crystals without moments and with gaps over 1 eV, HSE06's electron masses were typically 10% from the measured ones, while holes' are less sure."}}, "run_times": {"this_property": ["HSE06 single point with band energies, 6 runs (4 atoms, 7×7×7 k-mesh): from 11 s (bands at 1 k-point) to 89 s (bands at 11 k-points) on 16 vCPUs, summing to 3.8 min.", "r²SCAN single point with band energies, 14 runs (4 atoms, 5×5×5 k-mesh): from 1 s (bands at 1 k-point) to 5 s (bands at 42 k-points) on 4 vCPUs (Intel Xeon), summing to 48 s.", "r²SCAN+SOC single point with band energies, 9 runs (4 atoms, 5×5×5 k-mesh): from 11 s (bands at 1 k-point) to 24 s (bands at 38 k-points) on 4 vCPUs (Intel Xeon), summing to 2.6 min.", "HSE06+SOC single point with band energies, 3 runs (4 atoms, 5×5×5 k-mesh): from 60 s (bands at 1 k-point) to 2.2 min (bands at 7 k-points) on 16 vCPUs, summing to 4.4 min.", "Together these used 2.4 vCPU-hours."]}}